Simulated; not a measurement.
{"formula": "CrSe3", "space_group": "P2_1/m", "property": "Bader charges", "method": {"name": "r²SCAN+rVV10, with Bader's analysis of the density", "program": "our DFT code", "known_error": "In our tests on over 100 crystals, our DFT code's and VASP's mean charges of an element differed by 0.01 e in the median, and by about 0.3 e at most, in perchlorates, where our DFT code's match a calculation with all the electrons."}, "notes": ["Sites are numbered by element in the order of the structure's list, and are given only where an element's atoms differ by 0.05 e or more.", "A Bader charge is not an oxidation state: in a salt it's usually smaller, and in an alloy it also counts how the atoms share the space.", "Our own script averages the atoms' charges, and gives any maximum of the density on a bond between two like atoms of a non-metal or metalloid to those atoms.", "The remaining notes are on the crystal's structure and ground state.", "r²SCAN+rVV10 can choose the wrong magnetic order, or give one to a crystal that really has none."], "caution": "The crystal's structure or ground state is in some doubt; see the notes after the results.", "structure": {"cell": {"a": 6.919, "b": 3.477, "c": 7.61, "beta": 96.18}, "sites": [["Cr", "2e", 0.2029, 0.25, 0.1419], ["Se", "2e", 0.5377, 0.25, 0.7392], ["Se", "2e", 0.8369, 0.25, 0.0944], ["Se", "2e", 0.8294, 0.25, 0.6175]], "relaxed_in": "r²SCAN+rVV10", "starting_structure": "a calculated one from the Open Quantum Materials Database"}, "values": {"mean_charges_e": {"Cr": 1.21, "Se": -0.4}, "charges_of_unlike_sites_e": {"Se1": -0.24, "Se2": -0.65, "Se3": -0.32}, "mean_basin_volumes_Å3": {"Cr": 10.5, "Se": 26.8}}, "ground_state": {"method": "r²SCAN+rVV10", "program": "our DFT code", "energy_above_hull_meV_per_atom": 106, "magnetic_order": "antiferromagnetic", "kind_of_order_is_decided_in_this_method": false}, "notes_on_the_results": {"notes": ["The remaining notes are on the crystal's structure and ground state.", "The crystal's relaxation moved far from the starting structure.", "Another structure of this formula, one built by analogy with a form of CrTe₃, in space group P2_1/c, lies 102 meV per atom below the crystal.", "The magnetic order is undecided, since the lowest states are too close to rank with confidence.", "Calculated moments can open a gap as narrow as this crystal's in one that is really a metal, as r²SCAN's do in TaSe₂, though a real gap may also be wider."]}, "run_times": {"this_property": ["Our DFT code, r²SCAN+rVV10 single point with Bader charges (16 atoms, 252 k-points, spin-polarised): 1.8 min on 16 vCPUs (Intel Xeon)."]}}